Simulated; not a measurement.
{"formula": "(NH4)2MoS4", "space_group": "Pnma", "property": "relaxed structure and formation energy", "method": {"name": "r²SCAN+rVV10", "program": "dft", "known_error": "On molecular and organic crystals with hydrogen in our tests, none with a Hubbard U, it put 14 formation energies 0.1 eV per atom below their measured enthalpies, and made volumes 5% too small, on average. Its competing phases and elements may have used any of our builds. Put on one zero, their energies agreed within 0.13 meV per atom in nine of ten, but about one magnetic run in fifty ended in another state."}, "notes": ["DFT took every step of the relaxation. No distortion of lower symmetry was looked for, except any that an order of spins or orbitals brings, so the crystal may be unstable against one.", "The hull is built from a list of measured and predicted phases of these elements, in the same method. Most of those were relaxed by a learned potential and then loosely by DFT, which in a few left the potential's cell as it was.", "In our tests the cohesive energies of 22 transition metals missed by 0.4 eV per atom on average, and a compound carries its elements' errors in proportion.", "The formation energy leaves out zero-point energy, which matters with so much hydrogen, and in our tests those of compounds rich in N–H bonds lay 0.06 to 0.19 eV per atom below their measured enthalpies.", "The cohesive energy is relative to free atoms, and not to free molecules.", "A label such as N1 counts that element's sites, in the structure's order.", "Our list of phases has no other structure of this formula, so none was compared."], "caution": "Some of these results are doubtful; see the notes after them.", "values": {"formation_energy_eV_per_atom": -0.458, "energy_above_hull_meV_per_atom": 22, "cohesive_energy_eV_per_atom": 3.56, "band_gap_eV": 1.71, "gap_is_direct": true, "least_direct_gap_eV": 1.71, "density_g_per_cm3": 2.16, "volume_Å3_per_atom": 13.34, "magnetic_order": "none", "dimensions_of_bonding": 0, "is_polar": false, "nearest_neighbours_Å": {"N–H": 1.02, "Mo–S": 2.17}, "neighbours": {"N1 and N2": "4 H at 1.02 to 1.03 Å", "H1": "1 N at 1.02 Å, facing 2 S at 2.72 Å (N–H···S 141°)", "H2, H3, H4 and H5": "1 N at 1.03 Å, facing 1 S at 2.43 to 2.49 Å (N–H···S 146 to 165°)", "H6": "1 N at 1.03 Å, facing 1 S at 2.60 Å (N–H···S 142°)", "Mo": "4 S (1 at 2.17, 2 at 2.18 and 1 at 2.21 Å) [MoS₄ tetrahedron]", "S1, S2 and S3": "1 Mo at 2.17 to 2.21 Å"}, "lowest_mixture_of_other_formulas": [{"formula": "(NH4)2S", "space_group": "Fm-3m", "share_of_atoms": 0.55, "formation_energy_eV_per_atom": -0.377, "structure_is_from": "OQMD"}, {"formula": "(NH4)2S5", "space_group": "P2_1/c", "share_of_atoms": 0.25, "formation_energy_eV_per_atom": -0.3, "structure_is_from": "the Materials Project"}, {"formula": "MoS2", "space_group": "P6_3/mmc", "share_of_atoms": 0.2, "formation_energy_eV_per_atom": -0.991, "structure_is_from": "the Materials Project"}], "energy_above_that_mixture_meV_per_atom": 22}, "measured": ["Measured at 173 K: a = 9.587 Å, b = 6.945 Å and c = 12.200 Å (Hill et al., Acta Crystallographica E, 2010; COD 2224947). The relaxed volume is 1.4% smaller. In the measured cell, the relaxed fractional coordinates put every atom but H within 0.14 Å of its measured place, and every H within 0.46 Å. A measured place of H is often rough, above all where it was found with X-rays, which hardly see H and put it too near the atom that it is bonded to.", "Measured: volume 13.54 Å³/atom (173 K, diffraction)."], "structure": {"cell": {"a": 9.54, "b": 6.984, "c": 12.017}, "sites": [["N", "4c", 0.0595, 0.25, 0.1563], ["N", "4c", 0.3283, 0.25, 0.8865], ["H", "4c", -0.0081, 0.25, 0.2222], ["H", "4c", 0.2235, 0.25, 0.8672], ["H", "4c", 0.3866, 0.25, 0.8143], ["H", "4c", 0.5034, 0.25, 0.417], ["H", "8d", 0.1227, 0.1308, 0.1593], ["H", "8d", 0.1485, 0.6301, 0.4326], ["Mo", "4c", 0.2411, 0.25, 0.5684], ["S", "4c", 0.2216, 0.25, 0.3885], ["S", "4c", 0.465, 0.25, 0.6166], ["S", "8d", 0.1383, 0.5036, 0.6359]], "relaxed_in": "r²SCAN+rVV10", "before_relaxation": {"source": "a measured one from the Crystallography Open Database", "space_group": "Pnma", "cell": {"a": 9.587, "b": 6.945, "c": 12.2}, "sites": [["N", "4c", 0.0471, 0.25, 0.1609], ["N", "4c", 0.334, 0.25, 0.888], ["H", "4c", 0.002, 0.25, 0.223], ["H", "4c", 0.254, 0.25, 0.855], ["H", "4c", 0.41, 0.25, 0.847], ["H", "4c", 0.497, 0.25, 0.4], ["H", "8d", 0.097, 0.144, 0.156], ["H", "8d", 0.165, 0.65, 0.433], ["Mo", "4c", 0.2459, 0.25, 0.5727], ["S", "4c", 0.2157, 0.25, 0.3954], ["S", "4c", 0.4699, 0.25, 0.6123], ["S", "8d", 0.1466, 0.5038, 0.6426]]}}, "notes_on_the_results": {"notes": ["The strongest bonds, judged by their lengths, form separate NH₄ and MoS₄ groups, and the shortest contact between those is H–S at 2.43 Å. Between atoms other than H it is N–S at 3.19 Å.", "Started from a learned potential's guess instead, DFT ends with 16 of the 60 atoms over 0.15 Å from the places that are given, by up to 0.81 Å for H. That is 18 meV lower for all 60 atoms together.", "The formation energy is relative to N₂ molecules, H₂ molecules, bcc Mo and orthorhombic S₈.", "The relaxed crystal is itself among the listed phases, one from the Materials Project, and the Materials Project or the COD lists a sample in its space group.", "No moments survive from a start with parallel spins.", "The band gap is direct, at Γ.", "In our tests on crystals of molecules, so narrow a gap in r²SCAN+rVV10 was typically 25 to 40% narrower than HSE06's."]}, "run_times": {"relaxation_and_ground_state": ["The learned potential PET-MAD, first guess at the structure, which DFT may not use (60 atoms): 38 s on 4 vCPUs (AMD EPYC).", "r²SCAN+rVV10 single point, 2 runs (60 atoms, 12 k-points, spin-polarised): 19 to 27 s each on 16 vCPUs (Intel Xeon).", "r²SCAN+rVV10 relaxation, 6 runs (60 atoms): from 12 s (48 k-points, 2 steps) to 34 s (12 k-points, 10 steps) on 16 vCPUs, summing to 2.0 min.", "r²SCAN+rVV10 single point with band energies, 2 runs (60 atoms, 12 k-points): 11 s (bands at 4 k-points) and 31 s (bands at 44 k-points) on 16 vCPUs (Intel Xeon).", "Together these used 59 vCPU-minutes."]}}